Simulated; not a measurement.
{"material": "Sb(0001) on LaGaO₃(100) (orthorhombic perovskite structure)", "family": "metal films on oxides and halides", "design": {"metal": "Sb(0001)", "substrate": "LaGaO3(100)"}, "interface": "Sb(0001) on LaGaO₃(100) (orthorhombic perovskite structure)", "metal_structure": "α-arsenic", "model": "A clean film on a clean face, at 0 K. It is strained to a common cell with at least six of its atoms to a layer, and never to a smaller one or a multiple of that, even where the two lattices match, so it usually meets the face at many different sites. The work of adhesion is the work to part them, or twice the metal's surface energy if that is less. The contact angle follows from it by the Young–Dupré equation.", "method": "r²SCAN+rVV10 with PAW at 450 eV, in the DFT code. The learned potential PET-MAD searched for the face's reconstruction and the film's placing, and DFT relaxed the lowest that it found, with the ceramic's lower half held and the film's outer layers rigid. There is no dipole correction. Each material's crystal and surface energy, and an insulator's band edges, were calculated once beforehand, and aren't among this design's timed runs.", "check_against_measurements": {"summary": "The work of adhesion was compared with published wetting, mostly read at second hand (Harding 1970, Ogino 1973, Li 1992, Gladkikh 2015, and others). Nearly all is of liquid drops, whose works were divided by 0.78, the median ratio of the liquids' measured tensions to the calculated surface energies. On 46 pairs, changes were 0.73 J/m² off, against 0.84 for predicting none, but changes of substrate alone were no better than predicting none, and Fe, Co and Ni on silica came out about 1 J/m² too low. So the least change is supported only for a change of metal. A single contact angle, fitted to all pairs, does better, at 0.60. Pairs that reacted in the laboratory were left out, though some are allowed here, such as Ti on MgO. The angle was not scored, and the height and the barrier are unchecked. Three pairs that were found later, on Y₂O₃ and BaTiO₃, were missed by 0.4 to 0.6 J/m², and leave those figures nearly as they are. Only 16 of the listed crystals were compared, so the rest are unchecked, as are films of Sb, Bi and compounds.", "properties": {"work of adhesion": {"bar": "missed, with an error in a change of 0.73 J/m² where at most 0.45 was allowed, and 73% of signs right where 80% were needed", "least_change_taken_as_resolved": "0.8 J/m²"}}, "failed": {"a work of adhesion's change between two substrates": "an error in a change of 0.68 J/m², against a bar of 0.45 and 0.60 for predicting no change"}}, "work_of_adhesion_J_per_m2": 0.43, "work_to_part_J_per_m2": 0.43, "work_to_part_before_sides_relax_J_per_m2": 0.45, "work_to_part_by_PET_MAD_J_per_m2": 0.26, "contact_angle_degrees": 65, "metal_surface_energy_J_per_m2": 0.3, "ceramic_surface_energy_mean_of_both_faces_J_per_m2": 1.59, "first_layer_above_highest_ceramic_atom_angstrom": 2.54, "first_layer_to_nearest_ceramic_atom": {"Sb–O": {"least_angstrom": 3.08, "mean_angstrom": 3.46}, "Sb–La": {"least_angstrom": 3.48, "mean_angstrom": 3.83}, "Sb–Ga": {"least_angstrom": 4.04, "mean_angstrom": 4.36}}, "in_the_top_angstrom_of_a_cell_of_the_bare_face": "3 O and 1 La", "area_angstrom2": 128.1, "film_principal_strains": [0.0346, -0.0455], "angle_as_laid_between_film_shortest_in_plane_bond_and_face_shortest_repeat_degrees": 0.0, "k_mesh": [3, 2, 1], "electron_barrier_with_HSE06_edges_eV": 2.42, "ceramic_HSE06_gap_on_its_mesh_eV": 5.53, "barrier_range_over_the_middle_atoms_eV": 0.51, "barrier_definition": "The bulk's HSE06 conduction edge, lined up on the electrostatic potential at the slab's middle atoms, less the slab's r²SCAN+rVV10 Fermi level. The range is the span of those atoms' line-ups. That span is between single sites of a thin, relaxed slab, and isn't the mean's error. In 173 test designs the innermost atoms alone moved the mean by at most about 0.25 eV.", "bulk_HSE06_and_r2SCAN_edges_seconds_on_16_CPUs": 175, "crystals": ["LaGaO₃ is indexed in Pnma, with a = 5.481 Å, b = 7.755 Å, c = 5.508 Å, as DFT relaxed it. It started from the Crystallography Open Database's entry 1526869, which PET-MAD relaxed first.", "Sb is indexed in R-3m, with a = 4.328 Å, c = 11.344 Å, as DFT relaxed it. It started from the Crystallography Open Database's entry 9009655, which PET-MAD relaxed first."], "structure_relaxed_by_PET_MAD": {"cell_angstrom": [[-7.755, 0.0, 0.0], [0.0, -16.523, 0.0], [0.0, 0.0, 33.108]], "elements": ["O", "O", "O", "O", "O", "O", "La", "La", "La", "O", "O", "O", "Ga", "Ga", "Ga", "Ga", "Ga", "Ga", "O", "O", "O", "La", "La", "La", "O", "O", "O", "O", "O", "O", "O", "O", "O", "O", "O", "O", "La", "La", "La", "O", "O", "O", "Ga", "Ga", "Ga", "Ga", "Ga", "Ga", "O", "O", "O", "La", "La", "La", "O", "O", "O", "O", "O", "O", "O", "O", "O", "O", "O", "O", "La", "La", "La", "O", "O", "O", "Ga", "Ga", "Ga", "Ga", "Ga", "Ga", "O", "O", "O", "La", "La", "La", "O", "O", "O", "O", "O", "O", "O", "O", "O", "O", "O", "O", "La", "La", "La", "O", "O", "O", "Ga", "Ga", "Ga", "Ga", "Ga", "Ga", "O", "O", "O", "La", "La", "La", "O", "O", "O", "O", "O", "O", "Sb", "Sb", "Sb", "Sb", "Sb", "Sb", "Sb", "Sb", "Sb", "Sb", "Sb", "Sb", "Sb", "Sb", "Sb", "Sb", "Sb", "Sb", "Sb", "Sb", "Sb", "Sb", "Sb", "Sb", "Sb", "Sb", "Sb", "Sb", "Sb", "Sb", "Sb", "Sb", "Sb", "Sb", "Sb", "Sb", "Sb", "Sb", "Sb", "Sb", "Sb", "Sb", "Sb", "Sb", "Sb", "Sb", "Sb", "Sb"], "positions_angstrom": [[-3.956, -9.278, 5.5], [-3.956, -3.77, 5.5], [-3.956, -14.785, 5.5], [-7.678, -9.276, 5.5], [-7.678, -3.769, 5.5], [-7.678, -14.784, 5.5], [-1.939, -8.378, 6.322], [-1.939, -2.87, 6.322], [-1.939, -13.886, 6.322], [-5.818, -5.89, 6.349], [-5.818, -0.383, 6.349], [-5.818, -11.398, 6.349], [-7.688, -10.859, 6.534], [-7.688, -5.351, 6.534], [-7.688, -16.366, 6.534], [-3.948, -10.859, 6.534], [-3.948, -5.351, 6.534], [-3.948, -16.366, 6.534], [-1.939, -10.858, 6.51], [-1.939, -5.35, 6.51], [-1.939, -16.366, 6.51], [-5.817, -8.298, 6.552], [-5.817, -2.79, 6.552], [-5.817, -13.805, 6.552], [-3.663, -7.027, 7.59], [-3.663, -1.52, 7.59], [-3.663, -12.535, 7.59], [-0.216, -7.027, 7.591], [-0.216, -1.52, 7.591], [-0.216, -12.535, 7.591], [-4.142, -9.834, 8.124], [-4.142, -4.327, 8.124], [-4.142, -15.342, 8.124], [-7.49, -9.834, 8.124], [-7.49, -4.326, 8.124], [-7.49, -15.342, 8.124], [-1.939, -5.577, 9.069], [-1.939, -0.07, 9.069], [-1.939, -11.085, 9.069], [-5.817, -7.89, 9.191], [-5.817, -2.382, 9.191], [-5.817, -13.397, 9.191], [-7.738, -8.243, 9.205], [-7.738, -2.735, 9.205], [-7.738, -13.75, 9.205], [-3.896, -8.243, 9.205], [-3.896, -2.735, 9.205], [-3.896, -13.75, 9.205], [-1.939, -8.593, 9.18], [-1.939, -3.085, 9.18], [-1.939, -14.1, 9.18], [-5.817, -11.009, 9.418], [-5.817, -5.502, 9.418], [-5.817, -16.517, 9.418], [-3.596, -6.764, 10.479], [-3.596, -1.256, 10.479], [-3.596, -12.271, 10.479], [-0.282, -6.764, 10.479], [-0.282, -1.256, 10.479], [-0.282, -12.271, 10.479], [-4.128, -9.495, 10.824], [-4.136, -3.992, 10.822], [-4.128, -15.004, 10.825], [-7.506, -9.495, 10.822], [-7.498, -3.992, 10.82], [-7.504, -15.004, 10.826], [-1.942, -8.271, 11.783], [-1.941, -2.752, 11.796], [-1.941, -13.776, 11.794], [-5.817, -5.876, 12.024], [-5.819, -0.353, 12.021], [-5.816, -11.359, 12.015], [-0.014, -11.021, 12.046], [-0.013, -5.516, 12.039], [-0.011, -16.527, 12.047], [-3.865, -11.021, 12.046], [-3.868, -5.516, 12.039], [-3.87, -16.527, 12.049], [-1.941, -10.672, 12.085], [-1.942, -5.163, 12.08], [-1.94, -16.187, 12.095], [-5.818, -8.364, 12.2], [-5.819, -2.845, 12.196], [-5.817, -13.849, 12.19], [-3.596, -7.118, 13.132], [-3.626, -1.618, 13.113], [-3.605, -12.624, 13.113], [-0.286, -7.121, 13.123], [-0.254, -1.611, 13.12], [-0.27, -12.627, 13.111], [-4.115, -9.854, 13.719], [-4.123, -4.348, 13.704], [-4.125, -15.367, 13.721], [-7.518, -9.857, 13.709], [-7.511, -4.347, 13.697], [-7.511, -15.365, 13.725], [-1.942, -5.593, 14.656], [-1.942, -0.058, 14.702], [-1.941, -11.113, 14.694], [-5.823, -8.066, 14.683], [-5.82, -2.573, 14.719], [-5.813, -13.551, 14.668], [-0.08, -8.162, 14.707], [-0.082, -2.654, 14.702], [-0.066, -13.666, 14.692], [-3.796, -8.169, 14.715], [-3.796, -2.654, 14.7], [-3.814, -13.661, 14.695], [-1.934, -8.716, 14.925], [-1.938, -3.208, 14.841], [-1.944, -14.178, 14.847], [-5.821, -11.159, 15.034], [-5.82, -5.677, 14.977], [-5.818, -0.192, 15.006], [-3.768, -6.631, 15.823], [-3.749, -1.117, 15.8], [-3.792, -12.122, 15.809], [-0.116, -6.605, 15.798], [-0.132, -1.121, 15.815], [-0.093, -12.136, 15.808], [-5.726, -5.097, 18.426], [-9.622, -3.048, 18.286], [-5.73, -9.304, 18.301], [-9.625, -7.209, 18.215], [-5.739, -13.423, 18.263], [-9.603, -11.294, 18.327], [-5.724, -17.503, 18.406], [-9.613, -15.475, 18.335], [-10.898, -5.144, 19.832], [-7.117, -3.046, 19.859], [-10.963, -9.238, 19.837], [-7.098, -7.232, 19.775], [-10.959, -13.387, 19.785], [-7.055, -11.351, 19.819], [-10.928, -17.527, 19.856], [-7.092, -15.433, 19.87], [-8.532, -5.132, 22.317], [-4.655, -3.066, 22.317], [-8.532, -9.262, 22.317], [-4.655, -7.197, 22.317], [-8.532, -13.393, 22.317], [-4.655, -11.328, 22.317], [-8.532, -17.524, 22.317], [-4.655, -15.458, 22.317], [-5.947, -5.132, 23.827], [-9.825, -3.066, 23.827], [-5.947, -9.262, 23.827], [-9.825, -7.197, 23.827], [-5.947, -13.393, 23.827], [-9.825, -11.328, 23.827], [-5.947, -17.524, 23.827], [-9.825, -15.458, 23.827], [-11.118, -5.132, 26.098], [-7.24, -3.066, 26.098], [-11.118, -9.262, 26.098], [-7.24, -7.197, 26.098], [-11.118, -13.393, 26.098], [-7.24, -11.328, 26.098], [-11.118, -17.524, 26.098], [-7.24, -15.458, 26.098], [-8.532, -5.132, 27.608], [-4.655, -3.066, 27.608], [-8.532, -9.262, 27.608], [-4.655, -7.197, 27.608], [-8.532, -13.393, 27.608], [-4.655, -11.328, 27.608], [-8.532, -17.524, 27.608], [-4.655, -15.458, 27.608]]}, "structure_relaxed_by_DFT": {"cell_angstrom": [[-7.755, 0.0, 0.0], [0.0, -16.523, 0.0], [0.0, 0.0, 33.108]], "elements": ["O", "O", "O", "O", "O", "O", "La", "La", "La", "O", "O", "O", "Ga", "Ga", "Ga", "Ga", "Ga", "Ga", "O", "O", "O", "La", "La", "La", "O", "O", "O", "O", "O", "O", "O", "O", "O", "O", "O", "O", "La", "La", "La", "O", "O", "O", "Ga", "Ga", "Ga", "Ga", "Ga", "Ga", "O", "O", "O", "La", "La", "La", "O", "O", "O", "O", "O", "O", "O", "O", "O", "O", "O", "O", "La", "La", "La", "O", "O", "O", "Ga", "Ga", "Ga", "Ga", "Ga", "Ga", "O", "O", "O", "La", "La", "La", "O", "O", "O", "O", "O", "O", "O", "O", "O", "O", "O", "O", "La", "La", "La", "O", "O", "O", "Ga", "Ga", "Ga", "Ga", "Ga", "Ga", "O", "O", "O", "La", "La", "La", "O", "O", "O", "O", "O", "O", "Sb", "Sb", "Sb", "Sb", "Sb", "Sb", "Sb", "Sb", "Sb", "Sb", "Sb", "Sb", "Sb", "Sb", "Sb", "Sb", "Sb", "Sb", "Sb", "Sb", "Sb", "Sb", "Sb", "Sb", "Sb", "Sb", "Sb", "Sb", "Sb", "Sb", "Sb", "Sb", "Sb", "Sb", "Sb", "Sb", "Sb", "Sb", "Sb", "Sb", "Sb", "Sb", "Sb", "Sb", "Sb", "Sb", "Sb", "Sb"], "positions_angstrom": [[-3.956, -9.278, 5.5], [-3.956, -3.77, 5.5], [-3.956, -14.785, 5.5], [-7.678, -9.276, 5.5], [-7.678, -3.769, 5.5], [-7.678, -14.784, 5.5], [-1.939, -8.378, 6.322], [-1.939, -2.87, 6.322], [-1.939, -13.886, 6.322], [-5.818, -5.89, 6.349], [-5.818, -0.383, 6.349], [-5.818, -11.398, 6.349], [-7.688, -10.859, 6.534], [-7.688, -5.351, 6.534], [-7.688, -16.366, 6.534], [-3.948, -10.859, 6.534], [-3.948, -5.351, 6.534], [-3.948, -16.366, 6.534], [-1.939, -10.858, 6.51], [-1.939, -5.35, 6.51], [-1.939, -16.366, 6.51], [-5.817, -8.298, 6.552], [-5.817, -2.79, 6.552], [-5.817, -13.805, 6.552], [-3.663, -7.027, 7.59], [-3.663, -1.52, 7.59], [-3.663, -12.535, 7.59], [-0.216, -7.027, 7.591], [-0.216, -1.52, 7.591], [-0.216, -12.535, 7.591], [-4.142, -9.834, 8.124], [-4.142, -4.327, 8.124], [-4.142, -15.342, 8.124], [-7.49, -9.834, 8.124], [-7.49, -4.326, 8.124], [-7.49, -15.342, 8.124], [-1.939, -5.577, 9.069], [-1.939, -0.07, 9.069], [-1.939, -11.085, 9.069], [-5.817, -7.89, 9.191], [-5.817, -2.382, 9.191], [-5.817, -13.397, 9.191], [-7.738, -8.243, 9.205], [-7.738, -2.735, 9.205], [-7.738, -13.75, 9.205], [-3.896, -8.243, 9.205], [-3.896, -2.735, 9.205], [-3.896, -13.75, 9.205], [-1.939, -8.593, 9.18], [-1.939, -3.085, 9.18], [-1.939, -14.1, 9.18], [-5.817, -11.009, 9.418], [-5.817, -5.502, 9.418], [-5.817, -16.517, 9.418], [-3.596, -6.764, 10.479], [-3.596, -1.256, 10.479], [-3.596, -12.271, 10.479], [-0.282, -6.764, 10.479], [-0.282, -1.256, 10.479], [-0.282, -12.271, 10.479], [-4.131, -9.492, 10.817], [-4.137, -3.989, 10.814], [-4.131, -15.001, 10.818], [-7.502, -9.493, 10.817], [-7.497, -3.989, 10.813], [-7.502, -15.001, 10.819], [-1.939, -8.27, 11.79], [-1.938, -2.753, 11.803], [-1.938, -13.775, 11.8], [-5.816, -5.867, 11.995], [-5.818, -0.344, 11.996], [-5.816, -11.356, 11.991], [-0.008, -11.015, 12.035], [-0.008, -5.51, 12.029], [-0.009, -16.52, 12.036], [-3.869, -11.015, 12.035], [-3.87, -5.51, 12.028], [-3.869, -16.52, 12.037], [-1.938, -10.662, 12.063], [-1.939, -5.154, 12.056], [-1.938, -16.176, 12.072], [-5.816, -8.344, 12.184], [-5.817, -2.826, 12.175], [-5.815, -13.838, 12.182], [-3.603, -7.101, 13.116], [-3.636, -1.601, 13.097], [-3.615, -12.607, 13.105], [-0.275, -7.104, 13.109], [-0.244, -1.595, 13.106], [-0.26, -12.611, 13.102], [-4.116, -9.832, 13.696], [-4.123, -4.33, 13.682], [-4.125, -15.344, 13.696], [-7.515, -9.835, 13.694], [-7.51, -4.328, 13.68], [-7.508, -15.342, 13.702], [-1.94, -5.57, 14.638], [-1.938, -0.054, 14.686], [-1.938, -11.088, 14.664], [-5.819, -8.065, 14.687], [-5.816, -2.579, 14.717], [-5.812, -13.563, 14.684], [-0.069, -8.145, 14.694], [-0.066, -2.642, 14.689], [-0.06, -13.651, 14.687], [-3.807, -8.149, 14.7], [-3.81, -2.642, 14.682], [-3.818, -13.646, 14.69], [-1.935, -8.686, 14.871], [-1.939, -3.169, 14.775], [-1.942, -14.157, 14.81], [-5.816, -11.128, 15.032], [-5.815, -5.643, 14.98], [-5.817, -0.155, 14.988], [-3.764, -6.604, 15.787], [-3.753, -1.099, 15.76], [-3.785, -12.096, 15.777], [-0.11, -6.584, 15.765], [-0.119, -1.103, 15.779], [-0.089, -12.111, 15.774], [-5.696, -5.084, 18.41], [-9.597, -3.068, 18.288], [-5.691, -9.284, 18.308], [-9.611, -7.216, 18.227], [-5.716, -13.457, 18.308], [-9.588, -11.295, 18.305], [-5.714, -17.497, 18.413], [-9.578, -15.468, 18.331], [-10.865, -5.149, 19.845], [-7.082, -3.048, 19.873], [-10.905, -9.249, 19.861], [-7.07, -7.214, 19.771], [-10.91, -13.384, 19.797], [-7.035, -11.349, 19.803], [-10.894, -17.532, 19.845], [-7.052, -15.444, 19.918], [-8.546, -5.131, 22.206], [-4.668, -3.066, 22.206], [-8.546, -9.262, 22.206], [-4.668, -7.196, 22.206], [-8.546, -13.392, 22.206], [-4.668, -11.327, 22.206], [-8.546, -17.523, 22.206], [-4.668, -15.458, 22.206], [-5.961, -5.131, 23.716], [-9.838, -3.066, 23.716], [-5.961, -9.262, 23.716], [-9.838, -7.196, 23.716], [-5.961, -13.392, 23.716], [-9.838, -11.327, 23.716], [-5.961, -17.523, 23.716], [-9.838, -15.458, 23.716], [-11.131, -5.131, 25.987], [-7.253, -3.066, 25.987], [-11.131, -9.262, 25.987], [-7.253, -7.196, 25.987], [-11.131, -13.392, 25.987], [-7.253, -11.327, 25.987], [-11.131, -17.523, 25.987], [-7.253, -15.458, 25.987], [-8.546, -5.131, 27.497], [-4.668, -3.066, 27.497], [-8.546, -9.262, 27.497], [-4.668, -7.196, 27.497], [-8.546, -13.392, 27.497], [-4.668, -11.327, 27.497], [-8.546, -17.523, 27.497], [-4.668, -15.458, 27.497]]}, "run_times": ["search of a film's placings with PET-MAD (168 atoms): 103 s on 16 vCPUs (AMD EPYC).", "r²SCAN+rVV10 relaxation of a slab, 5 runs (48 to 168 atoms): 71 to 663 s each on 16 vCPUs (AMD EPYC, Intel Xeon).", "r²SCAN+rVV10 levels of a slab (168 atoms): 160 s on 16 vCPUs (AMD EPYC)."]}